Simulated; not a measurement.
{"formula": "Fe2PtO6", "space_group": "Pnnm", "property": "magnetic ground state among collinear orders", "method": {"name": "r²SCAN+U (U = 2.5 eV on Fe)", "program": "dft", "known_error": "On oxides and halides with a U in our tests, it told rightly whether a magnet has a net moment or is an antiferromagnet in 158 of 184, missed measured ordered moments by 0.3 μB on average, and gave an order to 10 of 11 that really have none. Its competing phases and elements may have used one too. Put on one zero, their energies agreed within 0.13 meV per atom in nine of ten, but about one magnetic run in fifty ended in another state."}, "notes": ["The moments are spins alone, and a site's is that within a sphere whose radius is about 0.4 of its atom's shortest bond.", "The values with spin–orbit coupling rest on a further run, with no atom moved and the spins started along c. All the others leave it out."], "caution": "Some of these results are doubtful; see the notes after them.", "structure": {"cell": {"a": 4.49, "b": 5.178, "c": 8.356}, "sites": [["Fe", "4e", 0, 0, 0.1894], ["Pt", "2c", 0, 0.5, 0], ["O", "4g", 0.2014, 0.1634, 0], ["O", "8h", 0.2432, 0.6695, 0.166]], "relaxed_in": "r²SCAN+U (U = 2.5 eV on Fe)", "starting_structure": "a calculated one from the Alexandria database"}, "values": {"magnetic_order": "antiferromagnetic", "kind_of_order_is_decided_in_this_method": true, "net_moment_μB_per_formula_unit": 0.0, "site_moments_μB": {"Fe": [3.63, -3.63]}, "with_spin_orbit": {"sizes_of_spin_moments_μB": {"Fe": 3.65}}, "without_it_on_the_same_k_points": {"sizes_of_spin_moments_μB": {"Fe": 3.63}}, "list_of_orders": [{"order": "the ground state's order (spins opposed in all of the Fe–Fe pairs at 3.12 Å, all at 3.59 Å, all at 5.18 Å and none at 5.22 Å)", "energy_meV_per_magnetic_atom": -24}, {"order": "spins opposed in none of the Fe–Fe pairs at 3.12 Å, all at 3.59 Å, none at 5.18 Å and none at 5.22 Å", "energy_meV_per_magnetic_atom": -17.6}, {"order": "spins opposed in none of the Fe–Fe pairs at 3.12 Å, half at 3.59 Å, none at 5.18 Å and none at 5.22 Å", "energy_meV_per_magnetic_atom": -4.6}, {"order": "spins opposed in half of the Fe–Fe pairs at 3.12 Å, half at 3.59 Å, half at 5.18 Å and none at 5.22 Å", "energy_meV_per_magnetic_atom": -3.4}, {"order": "parallel spins", "energy_meV_per_magnetic_atom": 0}]}, "ground_state": {"method": "r²SCAN+U", "program": "dft", "energy_above_hull_meV_per_atom": 120}, "notes_on_the_results": {"notes": ["By their coarse meshes of k-points, the list's energies can be several meV off.", "Spins are opposed in all of the Fe–Fe pairs at 3.17 Å and in all at 3.57 Å. The spins form alternating (011) layers, 1.7 to 2.7 Å apart.", "This is the lowest state found from 26 collinear starts. The list's distances and energies, per Fe, are from rougher runs with fewer k-points, on the structure relaxed from parallel spins. With the two compared states relaxed and with the full k-points, this state lies 30 meV per Fe below parallel spins. The list leaves out further states, from −2.9 up.", "The electrons with a U may settle in several states, and this is the lowest that a search found in this cell.", "The crystal comes out as a metal with its U, which suits insulators: a U favours moments, and an order of charges or orbitals that would open a gap can be missed."]}}